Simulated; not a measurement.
{"formula": "ErRhGe", "space_group": "Pnma", "property": "orbital make-up of the electronic states", "method": {"name": "r²SCAN, with Löwdin's projections of the states", "program": "our DFT code", "known_error": "In our tests on 61 crystals, our DFT code and VASP agreed within 0.05 eV on a centre and 1 point on a share nine times in ten, but another choice of orbitals often changes a share by 10 to 60% of itself, and typically moves a centre by 0.1 eV, or by 0.3 for an early metal's d and 0.7 for a metal's p."}, "notes": ["Our DFT code projects the states on free atoms' orbitals, made orthogonal by Löwdin's method, and our own script averages over energy, so counts and shares are approximate.", "A shell's centre is the mean energy of the middle 80% of its filled states, over all its element's atoms, and its marks are the means around their 10% and 90% points. Its count includes its share of the bonds, so a formally empty shell has one too.", "Energies are from the Fermi level, and states are counted down to −12 eV, or −17 for Er 5d, Ge 4s and Ge 4p. A shell may have gaps between its marks, so its centre is a mean and needn't be a level. Weight in a distant band can pull a mark far out, and the centre too.", "Densities of states are of both spins, and are converged to about 5%, except beside narrow peaks and in dips. Those at the Fermi level are averaged over about 0.1 eV, so beside a steep edge they take in its tail.", "The rest of the states lies in shells that aren't named, such as most elements' outer s, or in no orbital, as between the atoms. Most metals' empty p shells aren't projected on, so their neighbours' counts and shares take in part of that weight.", "The d shell of Er is wide enough to take in part of the neighbours' states, so its weight in the filled states and at the Fermi level can be too high.", "The remaining notes are on the crystal's structure and ground state.", "Er is calculated as trivalent, with its 4f electrons held in the core, so their moment and levels are left out. Its PAW file is pslibrary's, regenerated with an added f projector that was set by agreement with VASP."], "structure": {"cell": {"a": 6.843, "b": 4.263, "c": 7.486}, "sites": [["Er", "4c", 0.0032, 0.25, 0.1966], ["Rh", "4c", 0.1552, 0.25, 0.5674], ["Ge", "4c", 0.2872, 0.25, 0.8946]], "relaxed_in": "r²SCAN", "starting_structure": "a calculated one from the Materials Project"}, "values": {"filled_shells": {"Er 5d": {"electrons_per_atom": 2.1, "centre_eV": -2.67, "lower_mark_eV": -7.6, "upper_mark_eV": -0.5}, "Rh 4d": {"electrons_per_atom": 8.3, "centre_eV": -2.77, "lower_mark_eV": -4.5, "upper_mark_eV": -1.2}, "Ge 4s": {"electrons_per_atom": 1.3, "centre_eV": -9.29, "lower_mark_eV": -10.0, "upper_mark_eV": -5.5}, "Ge 4p": {"electrons_per_atom": 2.9, "centre_eV": -3.25, "lower_mark_eV": -5.1, "upper_mark_eV": -0.7}}, "states_at_the_fermi_level_per_eV_per_atom": 0.37, "mean_states_per_eV_per_atom_in_ranges_from_the_fermi_level": {"−1.5 to 0 eV": 0.6, "−0.3 to 0 eV": 0.47, "0 to 0.3 eV": 0.41, "0 to 1.5 eV": 0.48}, "shares_at_the_fermi_level_percent": {"Er 5d": 35, "Rh 4d": 32, "Ge 4p": 25, "Ge 4s": 2, "the rest": 6}, "states_at_the_fermi_level_per_eV_per_atom_of_its_element": {"Er 5d": 0.39, "Rh 4d": 0.36, "Ge 4s": 0.024, "Ge 4p": 0.28}}, "ground_state": {"method": "r²SCAN", "program": "our DFT code", "energy_above_hull_meV_per_atom": 0, "magnetic_order_without_4f_moments": "none"}, "notes_on_the_results": {"notes": ["Within 1.5 eV of the Fermi level the density of states, per eV and atom and averaged over about 0.1 eV, is highest (0.81) at −0.80 eV. Within 1.5 eV of the Fermi level it is lowest (0.34) at +1.45 eV."]}, "run_times": {"this_property": ["Our DFT code, r²SCAN single point with density of states (12 atoms, 200 k-points, 1,440-point k-mesh for the density of states): 45 s on 16 vCPUs (AMD EPYC)."]}}